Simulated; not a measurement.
{"formula": "Ba2CaGa2P4", "space_group": "C2/m", "property": "band gap under pressure", "method": {"name": "r²SCAN+rVV10, from cells of slightly less and more volume with the shape and atoms relaxed, at 0 K", "program": "dft", "known_error": "In our tests of r²SCAN on nine mostly stiff crystals without moments, the gap's dE/d ln V was on average 1.0 eV from the measured one and its dE/dP 7 meV per GPa, though a soft crystal's error per GPa can be many times that."}, "caution": "Some of these results are doubtful; see the notes after them.", "structure": {"cell": {"a": 15.546, "b": 4.024, "c": 7.554, "beta": 109.68}, "sites": [["Ba", "4i", 0.1253, 0, 0.549], ["Ca", "2a", 0, 0, 0], ["Ga", "4i", 0.3331, 0, 0.0229], ["P", "4i", 0.2109, 0, 0.1758], ["P", "4i", 0.4757, 0, 0.2511]], "relaxed_in": "r²SCAN+rVV10", "starting_structure": "a calculated one from the Alexandria database"}, "values": {"gap_slope_with_pressure_meV_per_GPa": null, "gap_slope_with_log_volume_eV": null, "least_direct_gap_slope_with_log_volume_eV": 1.41, "hydrostatic_bulk_modulus_GPa": 50.9}, "ground_state": {"method": "r²SCAN+rVV10", "program": "dft", "energy_above_hull_meV_per_atom": 0, "band_gap_eV": 0.47, "magnetic_order": "none"}, "notes_on_the_results": {"notes": ["With 2% less and more volume (steps of 0.02 in ln V), and the shape and atoms relaxed, the pressure changes by +1.07 and −0.97 GPa, which is a bulk modulus of 50.9 GPa. Each 1% of volume changes a by 0.41%, b by 0.28% and c by 0.36%, and the angles too.", "The r²SCAN+rVV10 gap changes by −31 meV when squeezed and by +22 meV when stretched. Those make no single slope. The squeezed side alone gives a dE/d ln V of 1.53 eV and the stretched side 1.11, and neither counts as a result.", "The least direct gap changes by −30 meV when squeezed and by +26 meV when stretched, so its dE/d ln V is 1.41 eV and its dE/dP is −27.8 meV per GPa.", "The remaining notes are on the crystal's structure and ground state.", "In r²SCAN+rVV10, a gap as narrow as this crystal's is often half the real one, or less."]}, "run_times": {"this_property": ["r²SCAN+rVV10 relaxation in a fixed cell, 7 runs (9 atoms, 200 k-points): from 10 s (2 steps) to 19 s (4 steps) on 16 vCPUs (AMD EPYC), summing to 1.9 min.", "r²SCAN+rVV10 single point with band energies, 3 runs (9 atoms): from 7 s (120 k-points, bands at 49 k-points) to 7 s (108 k-points, bands at 46 k-points) on 16 vCPUs (AMD EPYC), summing to 21 s.", "Together these used 35 vCPU-minutes."]}}